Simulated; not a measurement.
{"formula": "Li3Ca2US6", "space_group": "C2/m", "property": "altermagnetism and spin splitting", "method": {"name": "r²SCAN", "program": "dft", "known_error": "Its classing of a given order agreed with a second analysis for all 137 antiferromagnets in our tests, so it is as sure as the calculated order and structure."}, "notes": ["In the calculated order, spins are opposed in all of the U–U pairs at 6.54 Å and in none at 6.81 Å. The real crystal's pattern can be another.", "The values leave out spin–orbit coupling.", "The remaining notes are on the crystal's structure and ground state.", "A partly filled 5f shell has several states in r²SCAN, and a calculation can end in one that is up to 0.1 eV per atom above the lowest, with another gap and another ranking of the magnetic orders.", "The moments on uranium are the spins alone, without the orbital moment, which opposes the spin and is usually as large or larger. The real moments on uranium, and their order, may be quite different, or they may vanish.", "r²SCAN puts the filled 5f levels of uranium too high and the empty ones too low, so the real gap may be much wider than r²SCAN's.", "With spin–orbit coupling a gap in r²SCAN is usually too narrow, so it needn't be nearer the real one than the gap without.", "r²SCAN can choose the wrong magnetic order, or give one to a crystal that really has none."], "values": {"is_altermagnet": false, "largest_spin_moment_within_a_sphere_μB": 1.2}, "structure": {"cell": {"a": 6.814, "b": 11.907, "c": 6.536, "beta": 109.8}, "sites": [["Li", "2a", 0, 0, 0], ["Li", "4g", 0, 0.3507, 0], ["Ca", "4h", 0, 0.1683, 0.5], ["U", "2d", 0, 0.5, 0.5], ["S", "4i", 0.2636, 0, 0.7444], ["S", "8j", 0.2367, 0.3444, 0.7511]], "relaxed_in": "r²SCAN", "starting_structure": "a calculated one from the Alexandria database"}, "ground_state": {"method": "r²SCAN", "program": "dft", "energy_above_hull_meV_per_atom": 0, "magnetic_order": "antiferromagnetic"}, "notes_on_the_results": {"notes": ["It isn't an altermagnet, since a translation takes one spin's atoms to the other's, which makes the two spins' bands the same at every k-point. None of the orders that were searched is one."]}}